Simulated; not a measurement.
{"step": "AlF* → Al* + F*", "face": "Mo(110)", "about": "Part of a network of reactions for the thermal atomic layer deposition of Mo on itself. The slab was cut from the crystal at rev-vdW-DF2's lattice (a = 3.149 Å), and is 6.7 Å thick, with its lowest 50% of atoms held. In rev-vdW-DF2's tests of this slab with Cl, CO and an adatom, a finer k-mesh than the energies' moved an energy of adsorption by up to 0.03 eV (1.5%), a wider cell (where the site was the same) by 0.02 eV (0.8%), and more held layers by 0.02 eV (0.9%), where the percentages are of those energies' mean size. ", "method": "Plane-wave PAW DFT in our DFT code. rev-vdW-DF2 made the structures and vibrations, from starts that learned potentials proposed, and r²SCAN+rVV10, optB88-vdW and RPBE are single points on those structures. optB88-vdW is close kin to rev-vdW-DF2, so their agreement shows little, and RPBE has no dispersion, so it binds large fragments too weakly. A star marks what is adsorbed. Each fragment is alone in its cell on a clean face, where a film that grows is crowded and rough. Energies are electronic, with no zero-point energy unless they say so. The slab is Mo64, with its lowest 32 atoms held, in a cell of 1.12 nm² by 22.5 Å, with a dipole correction. Its k-mesh is 2×2 shifted for structures and 3×3 for energies, which are extrapolated from a Gaussian smearing of 0.2 eV. Each energy had a search for lower electronic states. rev-vdW-DF2's also tested for a magnet, and the other methods have spin only where it found one. Wavenumbers are with the slab held still, so by the reduced mass the stretch of a bond to one of its atoms is too low, by up to about half where that atom is much the lighter. Reactants and products are each at their lowest found, and apart, from runs that aren't among those timed here. Free molecules and solids were relaxed in rev-vdW-DF2 too, in cells and meshes of their own, and each method has one cutoff for them and the slab. Atoms count as bonded within 1.22 times the sum of their covalent radii plus 0.1 Å, and hollows of different stacking aren't told apart.", "search": "The learned potential PET-MAD began 18 scans and 40 guesses with the bonds half made, and refined the lowest, which it also tried at 24 other places. Another learned potential climbed from 32 copies of the lowest tops. DFT tried 2 of the lowest paths, and a lower one may exist. Moves between sites and conformers are taken to be faster than the step. One calculator jumped between all these structures, which is the likely cause of any warning on its trajectory's energy.", "known_errors": ["Against 15 barriers of small molecules on Ru, Rh, Ir and NiAl, derived from measurements (three are those of functionals that match molecular beams, one of them RPBE), the mean absolute error was 0.41 eV (46% of the mean size) in rev-vdW-DF2, 0.50 (55%) in r²SCAN+rVV10, 0.35 (39%) in optB88-vdW and 0.16 (18%) in RPBE. On average rev-vdW-DF2 put the 7 from the gas 0.56 eV (77%) too low, the 5 splittings on the surface 0.29 eV (31%) too low and the 3 recombinations 0.28 eV (22%) too high. In rev-vdW-DF2, 29 differences between them of over 0.2 eV (0.87 on average) were 58% off, and 86% had the right sign. So rev-vdW-DF2 missed our pass mark (0.2 eV and 25%, with differences under 50% off and 85% right in sign). RPBE met it. Trends between faces are barely tested. No measured case had a halogen, a precursor or a large ligand, or was on Mo or a silicide.", "In all 26 whole reactions that were checked against tabulated enthalpies (of metal halides, carbonyls and RuO₄), all four methods put the way from the gaseous precursor to the film too far uphill, by a mean 1.6 to 1.9 eV a molecule (47% to 57% of the mean size). Their spread doesn't show this error, and how it's shared among the steps is unknown.", "A random 162 steps were searched again on PET-MAD alone, about three times as hard and from another seed. In rev-vdW-DF2 its top was over 0.1 eV lower (about 14% of a typical barrier) in 24, and that much higher in 11. Only 10 of the lower ones were converged saddles that lead to the products, and those were at most 0.5 eV lower.", "As a test of the program alone, VASP made r²SCAN+rVV10 single points on the same structures for 1099 steps of smaller fragments without spin. Its barriers differed from our DFT code's by a mean 0.004 eV (0.6% of their mean size), and by at most 0.03."], "outcome": "The top is a saddle that was converged on DFT's forces, with a negative curvature along its mode. DFT relaxations from its two sides gave the structures before and after it. Those could stop at 0.05 eV/Å, so either may be a shelf and no true minimum.", "top_above_the_reactants_eV": {"rev-vdW-DF2": 1.14, "r²SCAN+rVV10": 1.25, "optB88-vdW": 1.13, "RPBE": 1.41, "range": "0.28 eV, 23% of their mean size (0.12 eV without RPBE)"}, "top_above_the_free_molecule_eV": {"rev-vdW-DF2": -1.4, "r²SCAN+rVV10": -1.77, "optB88-vdW": -1.36, "RPBE": -0.88, "range": "0.89 eV, 66% of their mean size (0.41 eV without RPBE)", "signs": "agree"}, "reaction_energy_eV": {"rev-vdW-DF2": 0.67, "r²SCAN+rVV10": 0.62, "optB88-vdW": 0.66, "RPBE": 0.95, "range": "0.33 eV, 46% of their mean size (0.05 eV without RPBE)", "signs": "agree"}, "rates": {"about": "By transition-state theory, at kT/h over the highest in free energy of the top and the two sides, with no tunnelling, diffusion or count of equivalent paths. Where two fragments meet, a constant is per site, and is to be multiplied by both coverages. The adsorbate's atoms vibrate harmonically on a rigid slab, with imaginary modes and those under 50 cm⁻¹ raised to that, which understates the entropy of what is loosely bound.", "°C": [200, 300, 400], "forward": {"rev-vdW-DF2_zero_point_change_to_the_top_eV": -0.03, "rev-vdW-DF2_prefactor_over_the_top_at_300_°C_per_s": "2.1e+12", "log10_rate_constant_per_s": {"rev-vdW-DF2": [0.5, 2.6, 4.1], "r²SCAN+rVV10": [-0.7, 1.6, 3.2], "optB88-vdW": [0.6, 2.7, 4.1], "RPBE": [-2.4, 0.2, 2.0], "range": [3.0, 2.5, 2.1], "range_without_RPBE": [1.3, 1.1, 0.9]}}, "backward": {"rev-vdW-DF2_zero_point_change_to_the_top_eV": -0.02, "rev-vdW-DF2_prefactor_over_the_top_at_300_°C_per_s": "9.0e+12", "log10_rate_constant_per_s": {"rev-vdW-DF2": [8.1, 9.0, 9.6], "r²SCAN+rVV10": [6.4, 7.6, 8.4], "optB88-vdW": [8.2, 9.0, 9.6], "RPBE": [8.2, 9.1, 9.7], "range": [1.8, 1.5, 1.3], "range_without_RPBE": [1.8, 1.4, 1.2]}}, "from_the_gas": {"about": "Of an ideal gas that is trapped at every collision, and then either leaves or takes this step, on 15 sites a nm².", "collisions_per_site_and_s_at_10_Pa": [12000.0, 11000.0, 10000.0], "log10_chance_per_collision": {"rev-vdW-DF2": [0.0, 0.0, 0.0], "r²SCAN+rVV10": [0.0, 0.0, 0.0], "optB88-vdW": [0.0, 0.0, 0.0], "RPBE": [0.0, 0.0, 0.0], "range": [0.0, 0.0, 0.0], "range_without_RPBE": [0.0, 0.0, 0.0]}}}, "in_rev-vdW-DF2": {"apart": {"AlF*": "Al to 4 Mo", "Al*": "Al to 4 Mo", "F*": "F to 3 Mo"}, "along_the_path": {"before": {"eV_against_the_top_on_the_structures_mesh": -1.14, "parting_Al1–F2_Å": 1.66, "bonded": "Al to 4 Mo"}, "top": {"eV_against_the_top_on_the_structures_mesh": 0.0, "parting_Al1–F2_Å": 2.32, "bonded": "Al to 4 Mo; F to 2 Mo"}, "after": {"eV_against_the_top_on_the_structures_mesh": -0.39, "parting_Al1–F2_Å": 3.59, "bonded": "Al to 4 Mo; F to 3 Mo"}}, "at_the_top": {"bonds_to_the_slab_Å": {"Al1–Mo(s)": [2.6, 2.63, 2.96, 3.02], "F2–Mo(s)": [2.2, 2.33]}, "own_bonds_Å": {"Al1–F2": 2.32}, "bader_charge_e": -0.23, "bader_charges_e": {"Al1": 0.57, "F2": -0.8}, "work_function_eV": {"clean": 4.84, "with_it": 4.72}, "d_band_centre_of_the_bonded_atoms_when_clean_eV": -0.21, "largest_move_of_a_slab_atom_Å": 0.11, "wavenumbers_cm-1": "185i 79 129 172 241 330", "structure_Å": "Al1 0.00 0.00 2.04; F2 -0.49 -2.26 1.82; Mo(s) -1.09 -1.22 -0.02; Mo(s) -1.87 1.33 0.08; Mo(s) 1.81 -1.13 -0.01; Mo(s) 0.84 1.41 0.02; Mo(s) -0.02 -3.74 0.09"}}, "notes": ["No barrier was sought between the gas and its adsorbed state."], "run_times": ["a search for a fragment's poses with the learned potential PET-MAD (66 atoms): 175 s on 16 vCPUs (Intel Xeon).", "a search for a step's saddles with the learned potential PET-MAD (66 atoms): 450 s on 16 vCPUs (AMD EPYC).", "rev-vdW-DF2 search for a saddle and its ends in our DFT code, with the learned potential PET-MAD choosing the steps (66 atoms): 697 s on 16 vCPUs (AMD EPYC).", "rev-vdW-DF2 relaxation of a slab in our DFT code (64 atoms): 29 s on 16 vCPUs (AMD EPYC).", "rev-vdW-DF2 single point on a slab in our DFT code, with a search for lower electronic states, 3 runs (64 to 66 atoms): 19 to 933 s each on 16 vCPUs (AMD EPYC, Intel Xeon).", "r²SCAN+rVV10 single point on a slab in our DFT code, with a search for lower electronic states, 2 runs (64 to 66 atoms): 123 to 296 s each on 16 vCPUs (AMD EPYC, Intel Xeon).", "optB88-vdW single point on a slab in our DFT code, with a search for lower electronic states, 2 runs (64 to 66 atoms): 37 to 39 s each on 16 vCPUs (AMD EPYC).", "RPBE single point on a slab in our DFT code, with a search for lower electronic states, 2 runs (64 to 66 atoms): 32 to 96 s each on 16 vCPUs (AMD EPYC, Intel Xeon).", "searches for saddles and their ends with a learned potential, and not DFT (66 atoms): 15 s on one shared H100.", "rev-vdW-DF2 force constants of an adsorbate by finite differences in our DFT code (66 atoms): 432 s on 16 vCPUs (Intel Xeon)."]}